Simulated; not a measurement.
{"formula": "Na2TlNp3Te6", "space_group": "C2/m", "property": "band gap", "method": {"name": "HSE06, without phonons or spin–orbit coupling", "program": "dft", "known_error": "We have no test on such magnets, and in our tests on four magnetic dioxides of actinides HSE06 missed the measured gap by 0.3 eV on average."}, "notes": ["Whether the gap is direct is judged in the zone of the magnetic cell, which is twice as large as the crystal's primitive cell and folds its bands.", "Spin–orbit coupling, which is left out, may narrow this gap.", "In our tests on 202 insulators with thallium, it took 0.15 eV off the gap in the median, and up to 1.0.", "HSE06 with spin–orbit coupling isn't set up here for magnets.", "The remaining notes are on the crystal's structure and ground state.", "A partly filled 5f shell has several states in r²SCAN, and a calculation can end in one that is up to 0.1 eV per atom above the lowest, with another gap and another ranking of the magnetic orders.", "The ground state's moments on neptunium are the spins alone, without the orbital moments that spin–orbit coupling brings. The real moments on neptunium, and their order, may be quite different, or they may vanish.", "The ground state's band edges weren't searched for again with spin–orbit coupling, so its gap with that may be too wide. The ground state's two gaps alone don't show whether spin–orbit coupling has inverted the bands.", "r²SCAN+rVV10 can choose the wrong magnetic order, or give one to a crystal that really has none."], "caution": "Some of these results are doubtful; see the notes after them.", "structure": {"cell": {"a": 20.158, "b": 4.531, "c": 9.272, "beta": 105.31}, "sites": [["Na", "4i", 0.3322, 0, 0.6663], ["Tl", "2a", 0, 0, 0], ["Np", "2c", 0, 0, 0.5], ["Np", "4i", 0.3339, 0, 0.1692], ["Te", "4i", 0.1638, 0, 0.5895], ["Te", "4i", 0.1718, 0, 0.075], ["Te", "4i", 0.4966, 0, 0.264]], "relaxed_in": "r²SCAN+rVV10", "starting_structure": "a calculated one from the Alexandria database"}, "values": {"band_gap_eV": 1.38, "gap_type": "indirect", "least_direct_gap_eV": 1.5, "band_gap_with_spin_orbit_eV": null}, "ground_state": {"method": "r²SCAN+rVV10", "program": "dft", "energy_above_hull_meV_per_atom": 8, "band_gap_eV": 0.76, "band_gap_with_spin_orbit_eV": 0.41, "magnetic_order": "antiferromagnetic"}, "notes_on_the_results": {"notes": ["HSE06's state is the lower of two that were found with the d or f orbitals filled differently, by 3 meV per atom."]}, "run_times": {"this_property": ["HSE06 single point with band energies, 2 runs (24 atoms, 15 k-points, bands at 9 k-points, spin-polarised): 50 to 69 min each on 32 vCPUs (Intel Xeon).", "PBEsol+U single point, with its SCF unconverged (24 atoms, 6 k-points, spin-polarised): 3.1 min on 4 vCPUs (Intel Xeon).", "PBEsol+U single point (24 atoms, 6 k-points, spin-polarised): 4.6 min on 16 vCPUs (AMD EPYC).", "PBEsol+U single point (24 atoms, 6 k-points, spin-polarised): 69 s on 4 vCPUs (Intel Xeon).", "PBEsol+U search for the lowest filling of the orbitals (24 atoms, 6 k-points, spin-polarised, light settings): 8.1 min on 16 vCPUs (Intel Xeon).", "Together these used 67 vCPU-hours."]}}